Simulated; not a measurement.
{"formula": "MgAg2Au3", "space_group": "Cmmm", "property": "plasma frequency and Fermi velocity", "method": {"name": "r²SCAN", "program": "The DFT code and BoltzTraP2 26.3.1", "known_error": "In our tests on 28 metals, its plasma frequencies missed the measured ones by 13% in the median and were mostly too high, most of all in the magnets Fe and FeSn, at 1.7 and 2.6 times the measured."}, "notes": ["BoltzTraP2 interpolated the bands from 1205 irreducible k-points. The sums over the Fermi surface are at 300 K, without spin–orbit coupling. The plasma frequency is Drude's, unscreened. All electrons are taken to have one mean free path λ, which isn't calculated. Correlations that make electrons heavier are left out."], "structure": {"cell": {"a": 4.165, "b": 12.551, "c": 7.963}, "sites": [["Mg", "4i", 0, 0.3407, 0], ["Ag", "2a", 0, 0, 0], ["Ag", "2d", 0, 0, 0.5], ["Ag", "4j", 0, 0.3316, 0.5], ["Au", "4l", 0, 0.5, 0.2513], ["Au", "8n", 0, 0.1692, 0.2388]], "relaxed_in": "r²SCAN", "starting_structure": "a calculated one from the Alexandria database"}, "values": {"plasma_frequency_eV": 7.29, "rms_fermi_velocity_1e5_m_per_s": 11.6, "resistivity_times_mean_free_path_1e-16_ohm_m2": 11.2, "lowest_plasma_frequency_eV": 7.21, "highest_plasma_frequency_eV": 7.34, "resistivity_times_mean_free_path_along_best_axis_1e-16_ohm_m2": 10.8, "resistivity_times_mean_free_path_along_worst_axis_1e-16_ohm_m2": 11.5}, "ground_state": {"method": "r²SCAN", "program": "dft", "energy_above_hull_meV_per_atom": 18, "magnetic_order": "none"}, "notes_on_the_results": {"notes": ["The plasma frequency is 7.34 eV along c, 7.33 along a and 7.21 along b, with a root mean square of 7.29. On their own k-mesh, these sums have 0.26 states per eV and atom at the Fermi level.", "The resistivity times λ is 10.8 × 10⁻¹⁶ Ω m² along a, 11.3 along c and 11.5 along b, with a harmonic mean of 11.2."]}, "run_times": {"this_property": ["r²SCAN single point with band energies, 8 runs (12 atoms, 240 k-points): from 12 s (bands at 602 k-points) to 54 s (bands at 320 k-points) on 16 vCPUs, summing to 4.3 min.", "BoltzTraP2, band interpolation and Boltzmann transport, 4 runs (12 atoms, 7 bands): from 9 s (192 irreducible k-points) to 18 s (452 irreducible k-points) on 4 vCPUs (AMD EPYC), summing to 53 s.", "Together these used 72 vCPU-minutes."]}}